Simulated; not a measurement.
{"formula": "Cs3U2Ge2O11", "space_group": "P2_1/c", "property": "orbital make-up of the electronic states", "method": {"name": "r²SCAN+U (U = 1 eV on uranium), with Löwdin's projections of the states", "program": "dft", "known_error": "We haven't tested it with a U on an f shell, and without a U another choice of orbitals often changes a share by 10 to 60% of itself, and typically moves a centre by 0.1 eV, or by 0.3 for an early metal's d and 0.7 for a metal's p."}, "notes": ["The DFT code projects the states on free atoms' orbitals, made orthogonal by Löwdin's method, and our own script averages over energy, so counts and shares are approximate.", "A shell's centre is the mean energy of the middle 80% of its filled states, over all its element's atoms, and its marks are the means around their 10% and 90% points. Its count includes its share of the bonds, so a formally empty shell has one too.", "What a shell has below the lowest energy that is counted, as in the 2s bands of N, O and F, is left out, so its count can be short.", "Energies are from the valence-band top, and states are counted down to −12 eV, or −17 for Cs 5p and Ge 4s. A shell may have gaps between its marks, so its centre is a mean and needn't be a level. Weight in a distant band can pull a mark far out, and the centre too.", "The U lowers the filled states of the shell that it acts on and raises the empty ones, so these figures depend on its size.", "In reality the 5f states of U are much changed by spin–orbit coupling and by correlation, which are left out, so their figures are only a rough guide.", "The shares of the highest filled and the lowest empty state are means over any states that are degenerate with them. Those within 0.3 eV can differ, since a flatter band nearby can outweigh that state.", "The rest of the states lies in shells that aren't named, such as most elements' outer s, or in no orbital, as between the atoms. Most metals' empty p shells aren't projected on, so their neighbours' counts and shares take in part of that weight.", "The empty d shell of Cs isn't projected on, so the other atoms' shares take in part of that weight.", "The d shell of U is wide enough to take in part of the neighbours' states, so its weight in the filled states can be too high.", "These states are calculated without spin–orbit coupling, which would split Cs 5p.", "The remaining notes are on the crystal's structure and ground state.", "The ground state's moments on uranium are the spins alone, without the orbital moments that spin–orbit coupling brings. The real moments on uranium, and their order, may be quite different, or they may vanish.", "In our tests on UO₂, CeO₂ and CeF₃, the gap in r²SCAN+U was about 1 to 3 eV too narrow (against the measured gaps in Chen and Kaltsoyannis, J. Phys. Chem. C 126, 11426, 2022; Lukens et al., Chemical Science, 2023; and Itoh et al., Journal of Luminescence, 2009).", "With spin–orbit coupling a gap in r²SCAN+U is usually too narrow, so it needn't be nearer the real one than the gap without.", "r²SCAN+U can choose the wrong magnetic order, or give one to a crystal that really has none."], "caution": "The crystal's structure or ground state is in some doubt; see the notes after the results.", "structure": {"cell": {"a": 7.136, "b": 12.644, "c": 15.878, "beta": 104.98}, "sites": [["Cs", "4e", 0.0057, 0.1724, 0.4252], ["Cs", "4e", 0.4438, 0.6482, 0.3317], ["Cs", "4e", 0.486, 0.1544, 0.9094], ["U", "2a", 0, 0, 0], ["U", "2d", 0.5, 0, 0.5], ["U", "4e", 0.1511, 0.5561, 0.7591], ["Ge", "4e", 0.0493, 0.2072, 0.1618], ["Ge", "4e", 0.3025, 0.0788, 0.6744], ["O", "4e", 0.0775, 0.5859, 0.6266], ["O", "4e", 0.0854, 0.645, 0.4331], ["O", "4e", 0.0929, 0.7242, 0.782], ["O", "4e", 0.1607, 0.031, 0.7412], ["O", "4e", 0.1897, 0.1143, 0.2325], ["O", "4e", 0.2072, 0.2022, 0.6281], ["O", "4e", 0.2359, 0.5242, 0.8877], ["O", "4e", 0.2545, 0.0458, 0.0205], ["O", "4e", 0.3064, 0.5101, 0.0914], ["O", "4e", 0.4591, 0.5999, 0.7626], ["O", "4e", 0.461, 0.1438, 0.4936]], "relaxed_in": "r²SCAN+U (U = 1 eV on uranium)", "starting_structure": "a calculated one from the Materials Project"}, "values": {"filled_shells": {"Cs 5p": {"electrons_per_atom": 5.9, "centre_eV": -7.59, "lower_mark_eV": -8.0, "upper_mark_eV": -6.7}, "U 6d": {"electrons_per_atom": 1.6, "centre_eV": -3.96, "lower_mark_eV": -6.0, "upper_mark_eV": -2.6}, "U 5f": {"electrons_per_atom": 2.5, "centre_eV": -2.18, "lower_mark_eV": -3.8, "upper_mark_eV": 0.0}, "Ge 4s": {"electrons_per_atom": 0.6, "centre_eV": -7.92, "lower_mark_eV": -11.2, "upper_mark_eV": -6.4}, "Ge 4p": {"electrons_per_atom": 1.0, "centre_eV": -4.85, "lower_mark_eV": -6.8, "upper_mark_eV": -3.1}, "O 2p": {"electrons_per_atom": 4.8, "centre_eV": -3.05, "lower_mark_eV": -5.5, "upper_mark_eV": -1.7}}, "shares_within_0.3_eV_of_the_valence_band_top_percent": {"U 5f": 99, "O 2p": 1}, "shares_within_0.3_eV_of_the_conduction_band_bottom_percent": {"U 5f": 98, "O 2p": 1, "the rest": 1}, "shares_of_the_highest_filled_state_percent": {"U 5f": 99, "O 2p": 1}, "shares_of_the_lowest_empty_state_percent": {"U 5f": 99}, "other_spins_edge_below_the_valence_band_top_eV": 1.13, "other_spins_edge_above_the_conduction_band_bottom_eV": 0.01, "top_and_bottom_have_opposite_spins": true}, "ground_state": {"method": "r²SCAN+U", "program": "dft", "energy_above_hull_meV_per_atom": 0, "magnetic_order": "ferromagnetic", "kind_of_order_is_decided_in_this_method": false}, "notes_on_the_results": {"notes": ["The highest energy at which Cs 5p holds most of the states is −7.30 eV, and the next band begins 0.05 eV above that.", "The remaining notes are on the crystal's structure and ground state.", "The magnetic order is undecided, since the lowest states are too close to rank with confidence.", "The electrons with a U may settle in several states, and this is the lowest that a search found in this cell.", "The ground state's band edges weren't searched for again with spin–orbit coupling, so its gap with that may be too wide."]}, "run_times": {"this_property": ["r²SCAN+U single point with density of states (72 atoms, 36 k-points, 160-point k-mesh for the density of states, spin-polarised): 54 min on 16 vCPUs (Intel Xeon)."]}}